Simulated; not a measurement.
{"material": "amorphous W₅₁Y₂₀P₁₇Al₁₂", "nominal_atomic_percent": {"Al": 12.0, "P": 17.0, "W": 51.0, "Y": 20.0}, "how_its_cells_were_made": "The learned potential PET-MAD-S 1.6 cooled 6 melts of about 100 atoms (starting temperature 2900 to 3300 K) at 32 to 36 K/ps, with its pressure corrected to DFT's, to 45% of their starting temperature, and then to 300 K in a few ps. VASP, in r²SCAN at one k-point, without spin, then relaxed each glass's atoms and volume at 0 K. So fast a quench leaves more disorder than a real glass has, and the composition may really crystallise or unmix.", "caution": "Some of these results are doubtful; see the notes after them.", "cell": "Number 3 of 6. One cell's values scatter about the glass's.", "atoms_in_the_cell": {"Al": 12, "P": 17, "W": 50, "Y": 19}, "structure": {"method": "A learned potential's quench, relaxed in r²SCAN by VASP.", "cubic_cell_side_angstrom": 12.198, "positions_angstrom": {"Al": [[5.02, 3.83, 3.5], [4.4, 11.3, 5.32], [5.53, 5.45, 5.56], [3.34, 0.8, 11.9], [10.07, 8.15, 11.13], [10.03, 11.4, 2.89], [1.02, 3.81, 1.75], [3.61, 11.14, 7.84], [6.89, 2.75, 1.9], [8.54, 9.59, 2.0], [3.48, 8.52, 8.41], [0.57, 2.85, 5.68]], "P": [[9.23, 4.38, 7.21], [2.72, 2.87, 6.85], [2.95, 4.14, 10.31], [0.21, 5.87, 8.08], [2.3, 6.82, 5.44], [3.47, 8.71, 0.93], [6.35, 2.54, 8.45], [5.76, 11.43, 0.46], [5.48, 6.62, 8.86], [8.51, 9.62, 6.21], [8.08, 1.38, 5.43], [5.69, 11.34, 9.08], [6.6, 7.18, 0.13], [2.13, 5.83, 1.09], [1.8, 8.24, 9.96], [5.09, 9.01, 4.55], [8.84, 0.23, 10.88]], "W": [[0.43, 10.53, 5.28], [11.58, 0.32, 7.46], [11.1, 1.08, 10.55], [9.2, 1.7, 3.17], [0.76, 5.35, 4.15], [10.27, 10.9, 0.23], [1.33, 0.12, 9.2], [0.28, 9.45, 11.43], [9.55, 7.14, 6.45], [11.63, 8.11, 8.89], [2.51, 10.89, 1.22], [8.79, 7.0, 1.12], [8.89, 8.55, 8.62], [0.29, 10.74, 2.29], [10.67, 10.67, 9.82], [8.1, 0.03, 1.24], [5.63, 4.38, 9.8], [3.09, 4.51, 5.19], [0.69, 8.1, 3.78], [2.91, 9.6, 3.4], [2.33, 2.59, 3.79], [7.64, 6.66, 10.15], [10.73, 9.87, 7.17], [0.72, 11.92, 11.78], [8.95, 2.32, 0.25], [11.16, 1.1, 1.34], [1.25, 8.04, 1.3], [9.98, 11.87, 5.48], [1.92, 0.53, 6.62], [10.49, 6.48, 3.9], [10.88, 8.66, 1.69], [10.32, 9.16, 4.38], [1.24, 2.38, 11.42], [10.24, 2.35, 6.11], [2.75, 9.16, 5.99], [11.28, 4.97, 6.08], [1.65, 1.26, 1.71], [1.14, 9.99, 8.07], [11.25, 3.45, 12.15], [2.22, 11.99, 4.03], [7.41, 5.95, 7.51], [10.01, 5.99, 8.92], [9.68, 5.32, 11.45], [6.74, 5.57, 2.13], [7.1, 4.57, 11.92], [11.16, 3.47, 3.53], [11.54, 5.95, 1.61], [11.9, 0.86, 4.09], [9.09, 4.41, 1.95], [0.06, 7.68, 6.28]], "Y": [[5.79, 9.16, 1.81], [5.24, 1.99, 5.9], [7.28, 11.19, 4.28], [4.12, 6.76, 11.31], [6.06, 9.0, 7.35], [7.51, 7.58, 4.23], [3.69, 10.35, 10.72], [8.84, 3.13, 9.54], [0.64, 5.86, 10.93], [3.98, 3.67, 0.65], [0.37, 3.18, 8.64], [3.02, 5.57, 7.94], [8.23, 12.06, 8.05], [4.69, 0.73, 2.5], [3.76, 1.79, 9.12], [3.87, 6.67, 3.09], [7.46, 9.94, 10.96], [8.12, 4.21, 4.76], [6.29, 1.38, 11.08]]}}, "density": {"method": "The volume that VASP's r²SCAN gave after the learned potential's quench.", "known_error": "Against 31 measured amorphous metals it was 3% high on average, and its root-mean-square error in a change was 9%.", "g_per_cm3": 10.7}, "resistivity": {"method": "Calculated by the Kubo–Greenwood formula, in r²SCAN without spin, by our plane-wave PAW DFT code, at 500 eV on a shifted 3×3×3 mesh. The formula's delta function is broadened to a half-width of 0.1 eV at 1/e of its height. The conductivity is averaged over the axes. The structure is VASP's relaxed one, with no thermal motion, so the temperature enters only by the Fermi function. Spin–orbit coupling, localisation beyond the cell, and a real sample's impurities, voids and surfaces are left out.", "known_error": "It narrowly missed our bar on 93 measured amorphous metals with under 40% of Mn, Fe and Co. It was about 10% low on average, and the root-mean-square error of the logarithm was 26% (32% among films), against 53% for one constant. By a split made afterwards, the 71 that are based on transition metals give 21% against 28%, with 83% of clearly different pairs in the right order, where our bar is 85%. All ten that measure over 300 µΩ cm came out at 0.4 to 0.7 of that. Only one of the 93 held nitrogen, and none was a boride or phosphide of an early transition metal.", "cautions": ["Some of these results are doubtful; see the notes after them."], "at_300_k_microohm_cm": 229.0, "at_other_broadenings_microohm_cm": {"0.05 eV": 247.0, "0.2 eV": 220.0, "0.4 eV": 205.0}, "notes_on_the_results": {"cautions": ["In this cell, the program found no broadening at which the conductivity is level at 300 K.", "The ten checked alloys that were calculated at over 200 µΩ cm came out at 0.5 to 1.4 of their measured values, and mostly too low."]}}, "density_of_states": {"method": "Our sums over the same levels, in r²SCAN without spin, by our plane-wave PAW DFT code, each broadened by exp(−x²/s²) with s = 0.15 eV, and counting both spins.", "known_error": "It wasn't checked against measurements. A measured Sommerfeld coefficient is larger than the bare one, by the electrons' coupling to vibrations and spins.", "at_the_fermi_level_per_ev_and_atom": 0.53}, "notes_on_the_results": {"caution": ["Some or all of this alloy's cells have partly unmixed, into domains about as wide as a cell. So the values can depend on the cell's size, and needn't be a uniform glass's."]}, "run_times": ["r²SCAN ground state and Kubo–Greenwood sums in our DFT code (98 atoms): 218 s on 16 vCPUs (AMD EPYC)."]}